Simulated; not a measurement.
{"formula": "Mn2Au6Ga", "space_group": "P4_2/mnm", "property": "Bader charges", "method": {"name": "r²SCAN, with Bader's analysis of the density", "program": "our DFT code", "known_error": "In our tests on over 100 crystals, our DFT code's and VASP's mean charges of an element differed by 0.01 e in the median, and by about 0.3 e at most, in perchlorates, where our DFT code's match a calculation with all the electrons."}, "notes": ["Sites are numbered by element in the order of the structure's list, and are given only where an element's atoms differ by 0.05 e or more.", "A Bader charge is not an oxidation state: in a salt it's usually smaller, and in an alloy it also counts how the atoms share the space.", "Our own script averages the atoms' charges, and gives any maximum of the density on a bond between two like atoms of a non-metal or metalloid to those atoms.", "Electrons between the atoms, as in an electride, count as an atom's unless the density has a maximum there.", "The values leave out spin–orbit coupling.", "The remaining notes are on the crystal's structure and ground state.", "r²SCAN can give a metal moments that are too large, or that the real one lacks, and can choose the wrong order."], "caution": "The crystal's structure or ground state is in some doubt; see the notes after the results.", "values": {"mean_charges_e": {"Mn": 1.05, "Au": -0.47, "Ga": 0.7}, "charges_of_unlike_sites_e": {"Au1": -0.54, "Au2": -0.43}, "mean_basin_volumes_Å3": {"Mn": 10.9, "Au": 19.5, "Ga": 12.1}}, "structure": {"cell": {"a": 8.452, "c": 4.22}, "sites": [["Mn", "4f", 0.3065, 0.3065, 0], ["Au", "4g", 0.3639, 0.6361, 0], ["Au", "8i", 0.0218, 0.6745, 0], ["Ga", "2a", 0, 0, 0]], "relaxed_in": "r²SCAN", "starting_structure": "a calculated one from the Alexandria database"}, "ground_state": {"method": "r²SCAN", "program": "our DFT code", "energy_above_hull_meV_per_atom": 31, "magnetic_order": "ferromagnetic", "kind_of_order_is_decided_in_this_method": false}, "notes_on_the_results": {"notes": ["The remaining notes are on the crystal's structure and ground state.", "The magnetic order is undecided, since the lowest states are too close to rank with confidence."]}, "run_times": {"this_property": ["Our DFT code, r²SCAN single point with Bader charges (18 atoms, 288 k-points, spin-polarised): 84 s on 16 vCPUs (Intel Xeon)."]}}